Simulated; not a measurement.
{"formula": "Na2ScPuO6", "space_group": "R-3", "property": "effective masses", "method": {"name": "r²SCAN without spin–orbit coupling or phonons, as the bare bands' conductivity masses, averaged over each edge's carriers at 300 K", "program": "The DFT code and BoltzTraP2 26.3.1"}, "notes": ["A carrier's mass is the harmonic mean over directions.", "The distance to the next band is the least at one k-point, among the states within 0.1 eV of the edge.", "The moments are held in their order, which a real crystal may have lost at 300 K. Another order, even of nearly the same energy, can halve or double a heavy mass.", "In reality an actinide's 5f bands are much changed by spin–orbit coupling and by correlation, which are left out, so the figures for any edge that is made of them are only a rough guide.", "The remaining notes are on the crystal's structure and ground state.", "A partly filled 5f shell has several states in r²SCAN, and a calculation can end in one that is up to 0.1 eV per atom above the lowest, with another gap and another ranking of the magnetic orders.", "r²SCAN puts the filled 5f levels of plutonium too high and the empty ones too low, so the real gap may be much wider than r²SCAN's, as it was by 1.5 to 2 eV in our tests of three dioxides.", "With spin–orbit coupling a gap in r²SCAN is usually too narrow, so it needn't be nearer the real one than the gap without.", "r²SCAN can choose the wrong magnetic order, or give one to a crystal that really has none."], "caution": "Some of these results are doubtful; see the notes after them.", "values": {"electron_mass_mₑ": 4.6, "electron_masses_by_direction_mₑ": {"in the ab plane": 4.0, "along c": 6.6}, "electron_density_of_states_mass_mₑ": 7.2, "effective_density_of_conduction_states_at_300_K_per_cm3": 4.9e+20, "distance_to_the_next_conduction_band_of_its_spin_eV": 0.0, "hole_mass_mₑ": 3.2, "hole_masses_by_direction_mₑ": {"in the ab plane": 3.2, "along c": 3.3}, "hole_density_of_states_mass_mₑ": 10, "effective_density_of_valence_states_at_300_K_per_cm3": 8.1e+20, "distance_to_the_next_valence_band_of_its_spin_eV": 0.0}, "structure": {"cell": {"a": 5.623, "c": 13.9}, "sites": [["Na", "6c", 0, 0, 0.2531], ["Sc", "3a", 0, 0, 0], ["Pu", "3b", 0, 0, 0.5], ["O", "18f", 0.0105, 0.4244, 0.2487]], "relaxed_in": "r²SCAN", "starting_structure": "a calculated one from the Alexandria database"}, "ground_state": {"method": "r²SCAN", "program": "dft", "energy_above_hull_meV_per_atom": 33, "magnetic_order": "antiferromagnetic"}, "notes_on_the_results": {"notes": ["The magnetic cell is twice as large as the crystal's primitive cell. That folds the bands, so the next band can be the same one, brought from another wavevector.", "The remaining notes are on the crystal's structure and ground state.", "The ground state's moments on plutonium are the spins alone, without the orbital moments that spin–orbit coupling brings. The real moments on plutonium, and their order, may be quite different, or they may vanish."], "on_the_method": {"known_error": "We have no test on magnets or on bands as narrow as its electrons' and holes', whose masses depend strongly on the functional, and whose real carriers often hop as small polarons."}}, "run_times": {"this_property": ["r²SCAN single point with band energies, 7 runs (20 atoms, 196 k-points, spin-polarised): from 22 s (bands at 18 k-points) to 66 s (bands at 320 k-points) on 16 vCPUs (AMD EPYC), summing to 4.5 min.", "BoltzTraP2, band interpolation and Boltzmann transport (20 atoms, 30 bands, 562 irreducible k-points): 58 s on 4 vCPUs (AMD EPYC).", "Together these used 77 vCPU-minutes."]}}